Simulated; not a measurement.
{"formula": "RuAsSe", "space_group": "P2_1", "property": "point defect", "of": {"defect": "F on Se's site", "site": ["Se", "2a", 0.3461, 0.8808, 0.8799]}, "method": {"name": "r²SCAN supercell at one k-point, searched from several starting structures in PBEsol, corrected for its size, and set against HSE06's band edges", "program": "VASP 6.6.1, with our DFT code for the band edges and the permittivity, and pydefect 0.10.1 for the correction"}, "notes": ["F₂ is taken as no richer than at 1000 K and 1 bar, and all else is at 0 K."], "caution": "Some of these results are doubtful; see the notes after them.", "values": {"host_band_gap_eV": 1.69, "stable_charges": [1, 0, -1], "transition_levels": [{"charges": "+1/0", "above_valence_band_eV": 0.87, "below_conduction_band_eV": 0.82}, {"charges": "0/-1", "above_valence_band_eV": 0.95, "below_conduction_band_eV": 0.74}], "formation_energy_with_fermi_level_at_valence_band_top_eV": {"+1": 0.8, "0": 1.68, "-1": 2.63, "-2": 4.52, "-3": 6.44}, "formation_energy_with_fermi_level_in_mid_gap_eV": 1.65, "growth_for_these_energies": {"favours_the_defect": "most", "chemical_potentials_from_elements_at_0_K_eV": {"F": -2.8, "Se": -0.86}, "in_equilibrium_with": ["elemental Ru", "solid RuAs₂ from the Materials Project", "solid AsF₃ from the Materials Project"]}, "unpaired_electrons": {"+1": 0, "0": 1, "-1": 0}, "capture_of_a_carrier": {"charge_before": 0, "captures": "hole", "zero_phonon_line_eV": 0.87, "relaxation_energy_eV": 0.28, "mean_phonon_energy_meV": 15, "huang_rhys_factor": 19.4, "classical_barrier_to_nonradiative_capture_eV": 0.31, "emission_peak_if_radiative_eV": 0.59, "emission_width_at_300_K_eV": 0.29}}, "structure": {"cell": {"a": 6.12, "b": 6.09, "c": 6.201, "beta": 112.98}, "sites": [["Ru", "2a", 0.2243, 0, 0.4571], ["Ru", "2a", 0.2247, 0.4985, 0.9591], ["As", "2a", 0.1553, 0.1397, 0.0737], ["As", "2a", 0.3501, 0.6332, 0.3758], ["Se", "2a", 0.1603, 0.3748, 0.5672], ["Se", "2a", 0.3461, 0.8808, 0.8799]], "relaxed_in": "r²SCAN", "starting_structure": "a calculated one from the Open Quantum Materials Database"}, "ground_state": {"method": "r²SCAN", "program": "our DFT code", "energy_above_hull_meV_per_atom": 33, "magnetic_order": "none"}, "notes_on_the_results": {"notes": ["Charges from +1 to −3 were calculated, in a supercell of 72 atoms whose images lie 11.5 Å apart. There, at one mean-value k-point, away from Γ, VASP relaxed 23 defect structures with PBEsol, and then, with r²SCAN, the best at each charge that the defect held. A relaxation stops, often at its first step in the second functional, once it is predicted to gain under 4 meV more in the first or 8 meV in the second, and that gain is counted. One that runs out of steps may have up to 50 meV left. The size correction (after Kumagai and Oba) uses a static permittivity of 23 to 26 by axis. Of two sites it is on the one that is lowest at a charge of +1, by 0.09 eV in PBEsol. Its other charges were started only there, and on another site its levels may differ.", "Aligned by the mean electrostatic potential, HSE06's valence-band top lies 0.40 eV below r²SCAN's, and its conduction-band bottom 0.24 eV above r²SCAN's, whose gap is 1.04 eV with the supercell's settings. Unless it is said below, a deep level stays put while those edges move, so its depth changes by that edge's shift.", "At a charge of +1, it has 2 Ru at 2.26 to 2.38 Å, where Se had 3 Ru at 2.52 to 2.55 Å and 1 As at 2.53 Å (of which 1 Ru is now 2.85 Å away and 1 As is now 2.86 Å away), and lies 0.3 Å off the site. At a charge of 0, with one unpaired electron and 53% of the atoms' spin on two Ru, it has 1 As at 1.98 Å and 1 Ru at 2.60 Å, where Se had 3 Ru at 2.52 to 2.55 Å and 1 As at 2.53 Å (of which 2 Ru are now 2.83 to 2.93 Å away), and lies 0.6 Å off the site. At a charge of −1, it has 1 As at 1.96 Å and 1 Ru at 2.57 Å, where Se had 3 Ru at 2.52 to 2.55 Å and 1 As at 2.53 Å (of which 2 Ru are now 2.86 to 2.96 Å away), and lies 0.6 Å off the site.", "At a charge of 0 the defect can capture a hole from the valence-band top, which frees 0.87 eV. The atoms then move, by 4.3 amu^½ Å in mass-weighted distance, and give 0.28 eV to phonons, so the emission peaks at 0.59 eV. Of that relaxation, 0.03 eV is the correction for the cell's size, mostly for the ions' polarisation beyond it. The motion and its forces are only those within the cell. By the forces that set off that motion, the phonons' mean energy is 15 meV, and so the Huang–Rhys factor is 19. That makes the band 0.15 eV wide at half its height in the cold, and 0.29 eV at 300 K. The two states' parabolas cross 0.31 eV up, which is the classical barrier to capture without light. Any error in HSE06's gap passes into these energies. Stiff modes rule the phonons' mean energy, so the Huang–Rhys factor is a lower bound. In our tests in GaN, this method's emission peaks were 0.15 to 0.9 eV too low.", "At a charge of −2 and −3, where it isn't stable, the last carriers may be the band's own, which only so small a cell holds near the defect. The charge 0 is stable by only 0.04 eV, which is within this method's error, so it may not be stable at all. Only the nearest neighbours are listed, so longer bonds may be left out.", "The remaining notes are on the crystal's structure and ground state.", "The crystal lies 33 meV per atom above another structure of this formula, one from our own calculations in space group P2_1/c.", "At its size, the gap in r²SCAN is typically 20 to 40% too narrow, by our tests, and can be under half the real one."], "on_the_method": {"known_error": "Twenty donors' levels were 0.15 eV from measured ones on average, but the seven deeper than 0.1 eV were 0.4 off and the worst 1.4; formation energies were 0.5 eV off for Schottky and Frenkel pairs, nearly all in halides, and a like calculation of neutral oxygen vacancies was 0.8 eV off."}}, "run_times": {"this_property": ["Our DFT code, r²SCAN single point (12 atoms, 48 k-points): 19 s on 4 vCPUs (Intel Xeon).", "Our DFT code, HSE06 single point with band energies (12 atoms, 72 k-points, bands at 6 k-points): 4.7 min on 16 vCPUs (Intel Xeon).", "Our DFT code, r²SCAN single point with band energies (12 atoms, 96 k-points, bands at 4 k-points): 29 s on 4 vCPUs (Intel Xeon).", "Our DFT code, r²SCAN DFPT Γ-point phonons, permittivity and Born charges with their ground state (12 atoms, 5×5×5 k-mesh, further k-points of its own for the field's response): 3.1 min on 16 vCPUs (Intel Xeon).", "pydefect, finite-size charge corrections, 28 runs: 1 to 3 s each on 4 vCPUs, summing to 60 s.", "Its runs, timed or not, include those on the perfect crystal, and any on an element, but not those behind its hull of competing phases."]}}